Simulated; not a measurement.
{"compound": "Cu(C10H11O2)2", "formula": "C20H22CuO4", "g_per_mol": 389.9, "ligands_with_charges_guessed_from_their_bond_lengths": {"C10H11O2": "CC(C)c1cccc([O-])c(=O)c1, bound by 2 O"}, "crystal": "The start is a measured structure (at 298 K, Arvanitis et al., 2004, doi:10.1107/S0108270104001957; COD 2013781). As it's used here, it's in P-1 and is made of molecules, with 1 C20H22CuO4 in a primitive cell.", "method": "Plane-wave PAW DFT in VASP 6.6.1, at 520 eV, without spin–orbit coupling. rev-vdW-DF2 relaxed the crystal, with its cell and in its starting symmetry unless a mode at Γ proved clearly unstable, and the free molecule. r²SCAN-D4, r²SCAN+rVV10 and, in all but the dearest crystals, PBE0-D4 are single points on those structures. The compound is taken to stay this crystal and to evaporate whole: melting, other crystal forms, the loss of a ligand and decomposition weren't calculated, so a value doesn't show that it can be sublimed. Each molecule is in a cube that keeps it over 9 Å from its images, with a dipole correction. The crystal's k-mesh is 3×3×2 for its energies, in a primitive cell of 5.0×7.1×13.7 Å. PBE0's exact exchange is cut off at 7 Å in both phases. No larger or smaller molecule was tried in the vapour. Every method shares rev-vdW-DF2's harmonic vibrations. The crystal has no thermal expansion or disorder, which overstates the entropy of sublimation and the pressure. The gas is ideal, with one conformer and any mirror image. Above its melting point the real pressure is the liquid's, which is lower. The vibrations come from finite differences, of 0.007 Å in the gas and 0.007 Å in the crystal, in a cell of 235 atoms at one k-point, with Phonopy and no dipole–dipole correction. Imaginary modes count as real, and none as under 8 cm⁻¹. By our own approximation, each group that can turn has a weak further spring, so that its entropy tends to a free rotor's and doesn't grow without limit.", "known_errors": ["In a check against measurements, rev-vdW-DF2 met our marks for enthalpies and temperatures, but missed our mark for changes between like compounds. They're mostly halides, carbonyls, cyclopentadienyls and β-diketonates, with no amide or alkoxide. Some vibrations, single points and gases' shapes were redone after its first scores.", "On 69 measured crystals the enthalpy's mean error was 13% in rev-vdW-DF2, 13% in r²SCAN-D4, 19% in r²SCAN+rVV10 and 11% in PBE0-D4, with biases of +8%, +3%, +17% and +3%. Part of that is the measurements', as two of one compound differ by 13% on average, in the 39 that have several. In rev-vdW-DF2 the change between 92 like pairs was off by 14 kJ/mol (81% of its mean size), with the right sign in 40 of the 53 changes of 10 kJ/mol or more.", "On 29, the kelvins at which a measured pressure is reached were off by 8%, 12%, 8% and 12%, in that order of methods, and the pressures by a mean 1.0, 1.6, 1.0 and 1.7 powers of ten. For the 16 metal-organics, hypothetical packings included, log10 of the calculated pressure over the measured one averaged +1.2, +1.9, +0.1 and +2.4, and 9 M(acac)3's entropies of sublimation were 12 to 20% too high, which r²SCAN+rVV10's high enthalpies offset.", "Hypothetical packings were off by 24% in 25 enthalpies and 15% in 6 temperatures, in rev-vdW-DF2. The worst temperature, ZrBr4's, was off by -44%.", "A second DFT program, our DFT code, repeated 44 early crystals' static energies on the same structures. It differed by a mean 1.5% in r²SCAN+rVV10, but was always lower in rev-vdW-DF2: by 4 to 7% for compounds with carbon, and by up to 18% for halides.", "In small crystals, 680 eV (six tested) or finer grids (five) moved the static energies by 0.6% at most. Another 3 Å on the least vacuum and the mesh's least repeat (eleven) moved them by up to 0.3%, or 2% in SbI3. A larger cell for the vibrations moved six crystals' entropies by up to 1.6%, and their lowest optical modes by up to 7%, but in 39 whose first cell had forces of over 0.04 eV/Å it moved the entropy by up to 6%, and in 17 of those a low mode by 10 to 58%. ", "For a random 30 early molecules of over 35 atoms, a longer search of the gas's shapes, from another seed, gained at most 0.6 kJ/mol (0.3% of the static energy). "], "spin": {"net_unpaired_electrons": "1", "about": "The lowest that was found in r²SCAN, for the molecule in its starting shape. It's held in both phases, with the crystal's molecules parallel.", "others_in_kJ_per_mol_above_it": {"3": 219}}, "sublimation": [{"change": "Cu(C10H11O2)2, crystal → Cu(C10H11O2)2, gas", "static_energy_kJ_per_mol": {"rev-vdW-DF2": 171.0, "r²SCAN-D4": 167.8, "r²SCAN+rVV10": 184.7, "PBE0-D4": 165.8, "range": "18.9 kJ/mol, 11% of their mean size"}, "enthalpy_at_298_K_kJ_per_mol": {"rev-vdW-DF2": 167.4, "r²SCAN-D4": 164.2, "r²SCAN+rVV10": 181.1, "PBE0-D4": 162.2, "range": "18.9 kJ/mol, 11% of their mean size"}, "entropy_at_298_K_and_1_bar_J_per_mol_K": 269, "zero_point_change_kJ_per_mol": -3.7}], "vapour_pressure_over_the_crystal": {"°C": [25, 200, 250, 300], "log10_Pa": {"r²SCAN-D4": [-9.7, 0.8, 2.5, 3.9], "r²SCAN+rVV10": [-12.7, -1.0, 0.8, 2.4], "PBE0-D4": [-9.4, 1.1, 2.7, 4.1]}, "K_at_which_it_is_133_Pa_(1_Torr)": {"rev-vdW-DF2": 520, "r²SCAN-D4": 510, "r²SCAN+rVV10": 564, "PBE0-D4": 504, "range": "60 K, 11% of their mean size"}}, "parts_of_the_first_static_energy_kJ_per_mol": {"parting_the_rigid_molecules_in_rev-vdW-DF2": 175.9, "their_relaxing_in_the_gas_in_rev-vdW-DF2": -4.9, "the_D4_term_of_r²SCAN-D4": 102.2, "the_D4_term_of_PBE0-D4": 178.9}, "in_rev-vdW-DF2": {"mean_bonds_Å": {"measured": {"Cu–O": 1.908}, "relaxed_crystal": {"Cu–O": 1.926}, "gas": {"Cu–O": 1.925}}, "crystal": {"density_g_per_cm3": 1.479, "short_contacts_between_molecules_Å": {"O···H": 2.32, "C···C": 3.34, "C···H": 2.79, "Cu···C": 3.48}, "lowest_optical_modes_at_Γ_cm-1": "51 53 56 64 84 91 98 99 109 119 126 138", "space_group": "P-1", "hall_symbol": "-P 1", "cell_Å_and_degrees": [4.953, 7.06, 13.66, 77.089, 85.812, 70.06], "fractional_sites": "Cu 0.0000 0.5000 0.0000; O 0.6544 0.7256 0.0095; O 0.8412 0.3548 0.1136; C 0.0221 0.8275 0.1722; C 0.2370 0.8382 0.1019; C 0.0025 0.6640 0.2484; C 0.4609 0.3839 0.2265; C 0.4911 0.6827 0.0844; C 0.5961 0.4706 0.1432; C 0.2003 0.4636 0.2741; C 0.1729 0.1035 0.3460; C 0.2972 0.3053 0.4571; C 0.1267 0.3190 0.3646; H 0.8396 0.9714 0.1655; H 0.2076 0.9875 0.0510; H 0.8059 0.6959 0.2934; H 0.5856 0.2225 0.2570; H 0.0792 0.1133 0.2738; H 0.4029 0.0117 0.3451; H 0.0740 0.0172 0.4068; H 0.2677 0.4593 0.4705; H 0.2284 0.2153 0.5250; H 0.5287 0.2278 0.4467; H 0.8958 0.3899 0.3797"}, "gas": {"Cu(C10H11O2)2": {"search": "The learned potential OrbMol-v2 relaxed 24 shaken starts, with any groups turned, and no other isomer tried. DFT relaxed the shape that it has in the crystal's start, and the potential's lowest. They ended within 0.3 kJ/mol.", "ligand_atoms_at_bonding_distance": "Cu has 4 O", "dipole_D": 0.0, "symmetry_within_0.3_Å": {"symmetry_number": 2}, "lowest_modes_cm-1": "14 22 38 38 43 56 77 86 105 128 135 158", "structure_Å": "Cu 0.000 0.000 0.000; O 1.248 0.820 1.219; O -1.248 -0.820 -1.219; O -1.305 0.979 1.019; O 1.305 -0.979 -1.019; C 1.099 3.119 4.066; C -1.099 -3.119 -4.066; C 1.474 2.254 3.044; C -1.474 -2.254 -3.044; C -0.162 3.581 4.446; C 0.162 -3.581 -4.446; C -1.651 2.443 2.793; C 1.651 -2.443 -2.793; C 0.676 1.592 2.093; C -0.676 -1.592 -2.093; C -0.787 1.685 1.981; C 0.787 -1.685 -1.981; C -1.410 3.284 3.881; C 1.410 -3.284 -3.881; C -3.351 4.876 3.528; C -3.597 2.907 5.105; C 3.351 -4.876 -3.528; C 3.597 -2.907 -5.105; C -2.631 3.945 4.516; C 2.631 -3.945 -4.516; H 1.930 3.499 4.670; H -1.930 -3.499 -4.670; H 2.541 2.038 2.940; H -2.541 -2.038 -2.940; H -0.176 4.266 5.299; H 0.176 -4.266 -5.299; H -2.695 2.326 2.484; H 2.695 -2.326 -2.484; H -3.775 4.312 2.683; H -4.179 5.398 4.032; H -2.664 5.632 3.119; H -3.086 2.251 5.827; H -4.427 3.410 5.624; H -4.030 2.270 4.318; H 2.664 -5.632 -3.119; H 3.775 -4.312 -2.683; H 4.179 -5.398 -4.032; H 3.086 -2.251 -5.827; H 4.427 -3.410 -5.624; H 4.030 -2.270 -4.318; H -2.261 4.567 5.350; H 2.261 -4.567 -5.350"}}}, "doubts": ["Some of these results are doubtful; see the notes after them."], "notes_on_the_results": {"doubts": ["Free Cu(C10H11O2)2 has 1 mode under 15 cm⁻¹ in size. Unless it's only a group's turning, such a mode swings too far in the harmonic model, and each may overstate the pressure two to four times."]}, "run_times": ["r²SCAN single point on a molecule, to choose its spin, in VASP, 2 runs (47 atoms): 161 to 196 s each on 16 vCPUs (Intel Xeon).", "rev-vdW-DF2 relaxation of a crystal and its cell in VASP (47 atoms): 854 s on 16 vCPUs (Intel Xeon).", "rev-vdW-DF2 force constants of a crystal by finite differences in VASP, 9 runs (235 atoms): 2,618 to 4,763 s each on 32 vCPUs (AMD EPYC, Intel Xeon).", "phonons and free energies from the force constants, in Phonopy (47 atoms): 3 s on 4 vCPUs (AMD EPYC).", "single points on a crystal, up to r²SCAN+rVV10, in VASP (47 atoms): 700 s on 16 vCPUs (AMD EPYC).", "single points on a crystal, up to PBE0, in VASP (47 atoms): 4,978 s on 32 vCPUs (Intel Xeon).", "rev-vdW-DF2 single point on a molecule in its crystal's shape, in VASP (47 atoms): 865 s on 16 vCPUs (AMD EPYC).", "a search of a molecule's shapes, with the learned potential OrbMol-v2 (47 atoms): 49 s on 8 vCPUs (Intel Xeon).", "rev-vdW-DF2 relaxation of a molecule in VASP, 2 runs (47 atoms): 971 to 2,294 s each on 16 vCPUs (AMD EPYC, Intel Xeon).", "rev-vdW-DF2 force constants of a molecule by finite differences in VASP, 3 runs (47 atoms): 5,079 to 6,793 s each on 16 vCPUs (AMD EPYC, Intel Xeon).", "single points on a molecule, up to r²SCAN+rVV10, in VASP (47 atoms): 2,040 s on 16 vCPUs (AMD EPYC).", "single points on a molecule, up to PBE0, in VASP (47 atoms): 2,472 s on 16 vCPUs (AMD EPYC)."]}